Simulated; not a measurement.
{"property": "capture of carriers at a defect's level", "host": "Hf₀.₅Zr₀.₅O₂ in hafnia's polar orthorhombic form, with Hf and Zr in alternate (001) planes", "formula": "HfZrO4", "space_group": "Pc", "defect": "Al on a site of Zr next to F on a site of O", "symbol": "Al_Zr–F_O", "level": "(0/-1)", "lies_on": "site 1 of O's 4 kinds (1 Hf and 2 Zr at a mean 2.11 Å in the crystal)", "series": ["Capture at the levels of Al_Zr–F_O in Hf₀.₅Zr₀.₅O₂ in hafnia's polar orthorhombic form, with Hf and Zr in alternate (001) planes", "Capture at the (0/-1) level of Al_Zr in Hf₀.₅Zr₀.₅O₂ in hafnia's polar orthorhombic form, with Hf and Zr in alternate (001) planes, alone and with a neighbouring defect", "Capture at the (0/-1) level of F_O in Hf₀.₅Zr₀.₅O₂ in hafnia's polar orthorhombic form, with Hf and Zr in alternate (001) planes, alone and with a neighbouring defect"], "method": "Every value is calculated by DFT, and not measured, in our plane-wave PAW DFT code. Each is under its method's name: the screened hybrid HSE06; DD-r²SCAN, which is r²SCAN with a share of 1/ε∞ = 0.205 of unscreened exact exchange; the middle-range hybrid HISS; or plain r²SCAN, whose gap is too narrow. The cell has 144 sites, on r²SCAN's lattice, with one mean-value k-point and smooth cutoffs centred on 510 eV (HSE06 and HISS) and 570 eV (DD-r²SCAN and r²SCAN). Each charge's start came from a search of many sites, shapes and spins in r²SCAN and HSE06, on an earlier build. HSE06 relaxed those starts. To find two states that a downhill path joins, one charge's structure is then given the other charge and relaxed. Each method relaxed both states at those spins, and followed each along the line through the minima, with closed shells kept unpolarised. Lower electronic states were searched for at both minima's structures, and not at the other points. The points take a looser SCF tolerance than the default, which moved a test's energy by under 0.2 meV. Where the carrier leaves its orbital on the defect, the difference of the two curves is extended as a straight line. Levels have Kumagai and Oba's correction (Phys. Rev. B 89, 195205), and count from that method's own band edges. The ions beyond the cell are added, as a second vibration that a point charge displaces, to the relaxation energies, Huang–Rhys factors, light, barriers and cross-sections. Cross-sections follow Alkauskas, Yan and Van de Walle (Phys. Rev. B 90, 075202), on each method's anharmonic curves. All take HSE06's electron–phonon coupling with the bands within 26 meV of the edge, uncorrected for the cell's charge, and a point charge's Sommerfeld factor at HSE06's harmonic mean mass. That analysis is by our own code. There is no spin–orbit coupling, dispersion term, vibrational entropy or narrowing of the gap by vibrations.", "lab_check": {"result": "This kind missed most of the marks that were set before it was compared with measurements. Only its levels passed. The figures are HSE06's, mostly for Si, Ge and GaN, and no gate oxide or silicon nitride was checked.", "levels": "Passed in HSE06 and DD-r²SCAN, and missed in the other two. 55 of 57 were found, and missed by 0.13 eV on average (10% of the gap), and by up to 0.67. DD-r²SCAN's missed by 0.13, HISS's by 0.18 and r²SCAN's by 0.28. Differences within a host missed by 0.14 eV, which is 90% of their mean size, though those over 0.2 eV had the right sign in 93% of pairs. The only three in oxides (Ga₂O₃ and ZnO) were all about 0.4 eV too shallow (34 to 71% of their depth). HSE06's gaps of GaN and AlN are 8% too narrow, and the other hybrids' 5 to 16% too wide. Oxides' gaps may be further off.", "relaxation_energies": "Missed. 20 were too large by 0.17 eV on average (53% of the measured mean), as an offset and not a factor, and the other hybrids' were larger still. In GaN about 0.07 eV of that comes from how the measured ones are defined. Changes within a host were good to 28%, and those over 0.1 eV had the right sign in 96% of pairs. Ten phonon energies were 37% too low, largely as they leave out the ions beyond the cell.", "light": "Missed. All 16 energies were too low, by 0.45 eV on average (17%; DD-r²SCAN's missed by 12% and HISS's by 11%) and by up to 1.3 in ZnO, though changes over 0.2 eV within a host all had the right sign. Ten widths in GaN were within 11% on average, but their order was unreliable.", "cross_sections": "Missed badly. 30 of 44 got a value. The 16 that release under three times their relaxation energy were off by a median factor of 10, and by up to 10⁵. The other 14 were off by a median factor of about 6,000, and by up to 10¹⁰ or more, nearly all too low, as were all 7 at attractive centres.", "barriers": "Missed. The cross-sections' own had a value for only 11, which missed by 0.02 eV on average, or as much as their size. Of the 16 classical barriers on the curves, 8 were under 0.1 eV, and the rest were 0.12 to 2.3 eV. So a high barrier or a small cross-section here doesn't show that the real capture is slow."}, "known_error": "A random sample, of 69 levels of 25 defects, was repeated in HSE06 in a cell about twice as large, at one k-point. In gaps over 2 eV the levels moved by 0.3% of the gap on average, the relaxation energies by 1.5% of their mean and the barriers by 5% of theirs. In narrower gaps those were 1.3%, 7% and 27%, the last mostly in a few cases. Cross-sections typically moved under twofold, but at worst by over 10⁵ (in Ge). By the later, fuller set of those repeats, about one in nine distances between the minima, and one in seven Huang–Rhys factors, moved by 10% or more. Searching 26 crossings in all coordinates changed their barriers by about 20% of their mean, and lowered 5 by over 0.1 eV. In a small cell, VASP's HSE06 repeated 172 sums of the two relaxation energies to 0.3% of their mean in the wider gaps, and to 0.5% in the narrower. In one more it ended in another electronic state, and was 55% higher. A barrier that rests on an extended curve is rough. Searching 61 defects again, with three times the random moves, found a lower state at 7 of their 183 stable charges (4%).", "definitions": "Q is the mass-weighted distance along the straight line from the higher charge's minimum (x = 0) to the lower's (x = 1). A charge's relaxation energy is its energy at the other's structure above its own minimum. Its phonon energy is from the cell's curvature along Q about that minimum, and its Huang–Rhys factor counts the phonons in its relaxation. A barrier on the curves is the least classical energy at which the two states meet, with the carrier at its band's edge. Tunnelling or a crossing off the line can make a real activation energy far lower, and a repulsive centre's field adds to it. Marcus's is (released − λ)²/4λ, for the mean relaxation energy λ, where the two are within twofold. A capture is inverted if it releases more than the final charge's relaxation energy. Light's energies are vertical ones, between the level and that band's edge. They're given where they lie in the gap and both charges keep the carrier on the defect, and don't show that it glows. A width is at half height, for a Gaussian. It takes one vibration along the line for all those in the cell, and so is narrower than they would give wherever soft and stiff ones both take part. A cross-section is for direct capture by many phonons alone, into one final structure, and is the coefficient over √(3kT/m), with the density-of-states mass. It leaves out capture through excited or hydrogen-like states, other vibrations, Auger capture and light, so a real one can be far larger. The carrier is taken to be in its band, though many oxides trap holes by themselves. A host's atom between the sites, with an empty site beside it, has sometimes just swung aside by about 1 Å, with its bonds whole. A small v is a vacancy.", "notes_with_values_in_HSE06_unless_they_name_another_method": ["In this host HSE06 traps a hole with no defect, about 0.35 eV from its band's edge. So a defect binds one only by as much as its level is deeper than that.", "Some of these results are doubtful; see the notes after them."], "band_gap_eV": {"HSE06": 5.62, "DD-r²SCAN": 6.33, "HISS": 6.49, "r²SCAN": 4.47}, "level_above_valence_band_eV": {"HSE06": 5.41, "DD-r²SCAN": 5.79, "HISS": 6.09, "r²SCAN": 4.55}, "distance_between_the_minima_u½Å": {"HSE06": 2.21, "DD-r²SCAN": 2.22, "HISS": 1.93, "r²SCAN": 2.12}, "longest_move_of_an_atom_Å": {"HSE06": 0.19, "DD-r²SCAN": 0.19, "HISS": 0.16, "r²SCAN": 0.19}, "part_of_each_relaxation_energy_from_ions_beyond_the_cell_eV": 0.29, "states": [{"charge": 0, "net_spin_μB": 0, "structure_in_HSE06": "One Al lies 0.38 Å from a 7-fold site of Zr, with 5 O at 1.89 to 1.98 Å and 1 F at 1.98 Å. One F lies 0.34 Å from a 3-fold site of O, with 1 Al at 1.98 Å, 1 Hf at 2.40 Å, 1 Zr at 2.45 Å and 9 O at 2.53 to 2.96 Å. Those two atoms are 1.98 Å apart. Only an atom's twelve nearest neighbours are counted, and others may be as near as the last.", "relaxation_energy_eV": {"HSE06": 1.08, "DD-r²SCAN": 1.13, "HISS": 1.12, "r²SCAN": 0.97}, "phonon_energy_meV": {"HSE06": 37, "DD-r²SCAN": 38, "HISS": 44, "r²SCAN": 36}, "Huang_Rhys_factor": {"HSE06": 25.0, "DD-r²SCAN": 26.0, "HISS": 23.0, "r²SCAN": 23.0}}, {"charge": -1, "net_spin_μB": 1, "structure_in_HSE06": "One Al lies 0.38 Å from a 7-fold site of Zr, with 5 O at 1.90 to 1.98 Å and 1 F at 1.92 Å. One F lies 0.47 Å from a 3-fold site of O, with 1 Al at 1.92 Å, 1 Hf at 2.42 Å, 1 Zr at 2.47 Å and 9 O at 2.54 to 2.98 Å. Those two atoms are 1.92 Å apart. Only an atom's twelve nearest neighbours are counted, and others may be as near as the last.", "relaxation_is_a_rough_one_from_an_extended_curve_in": "HSE06, DD-r²SCAN, HISS and r²SCAN", "relaxation_energy_eV": {"HSE06": 0.91, "DD-r²SCAN": 0.99, "HISS": 0.98, "r²SCAN": 0.83}, "phonon_energy_meV": {"HSE06": 34, "DD-r²SCAN": 36, "HISS": 41, "r²SCAN": 30}, "Huang_Rhys_factor": {"HSE06": 22.0, "DD-r²SCAN": 23.0, "HISS": 20.0, "r²SCAN": 22.0}}], "electron_capture": {"reaction": "Al_Zr–F_O(0) + e⁻ → Al_Zr–F_O(-1)", "centre": "neutral", "energy_released_eV": {"HSE06": 0.21, "DD-r²SCAN": 0.54, "HISS": 0.4, "r²SCAN": -0.09}, "barrier_rests_on_an_extended_curve_in": "HSE06, DD-r²SCAN and r²SCAN", "barrier_on_the_curves_eV": {"DD-r²SCAN": 0.06}, "Marcus's_barrier_eV": {"HSE06": 0.16, "DD-r²SCAN": 0.07, "HISS": 0.1, "r²SCAN": 0.27}, "absorbed_light_that_frees_the_carrier_eV": {"HSE06": 1.29, "DD-r²SCAN": 1.67, "HISS": 1.53, "r²SCAN": 0.88}, "direct_multiphonon_cross_section_at_300_K_cm²": {"HSE06": 1.4e-16, "DD-r²SCAN": 4.5e-15, "HISS": 8.1e-16, "r²SCAN": 9.9e-19}, "its_range_among_the_hybrids_in_decades": 1.5, "in_HSE06": {"coupling_eV_per_u½Å": 0.05, "coupling_taken_at": "Al_Zr–F_O(-1)", "Sommerfeld_factor_at_300_K": 1.0, "coefficient_at_300_K_cm³_per_s": 1.2e-09, "cross_section_cm²": {"150 K": 2.3e-17, "450 K": 3.8e-16}, "its_activation_energy_near_300_K_eV": 0.07}}, "hole_capture": {"reaction": "Al_Zr–F_O(-1) + h⁺ → Al_Zr–F_O(0)", "centre": "attractive", "energy_released_eV": {"HSE06": 5.41, "DD-r²SCAN": 5.79, "HISS": 6.09, "r²SCAN": 4.55}, "barrier_on_the_curves_eV": {"HSE06": "over 2.5", "DD-r²SCAN": "over 2.5", "HISS": "over 2.5", "r²SCAN": "over 2.5"}, "Marcus's_barrier_eV": {"HSE06": "over 2.5", "DD-r²SCAN": "over 2.5", "HISS": "over 2.5", "r²SCAN": "over 2.5"}, "emitted_light_eV": {"HSE06": 4.33, "DD-r²SCAN": 4.66, "HISS": 4.97, "r²SCAN": 3.58}, "its_width_at_0_K_eV": {"HSE06": 0.55, "DD-r²SCAN": 0.57, "HISS": 0.58, "r²SCAN": 0.54}, "doubts_on_the_cross_section": "In HSE06 the capture releases over three times its relaxation energy, where one vibration gives far too little, and other routes usually take over. An attractive centre often captures much faster through its hydrogen-like states.", "direct_multiphonon_cross_section_at_300_K_cm²": {"HSE06": "under 1e-24", "DD-r²SCAN": "under 1e-24", "HISS": "under 1e-24", "r²SCAN": "under 1e-24"}, "in_HSE06": {"coupling_eV_per_u½Å": 0.013, "coupling_taken_at": "Al_Zr–F_O(-1)", "Sommerfeld_factor_at_300_K": 9.0}}, "agreement_between_methods": {"the_level_lies": {"in the gap's upper half": "HSE06, DD-r²SCAN and HISS", "outside the gap": "r²SCAN"}, "the_lower_barrier_on_the_curves_is": {"the electron's": "HSE06, DD-r²SCAN, HISS and r²SCAN"}, "the_electron's_capture_is": {"not inverted": "HSE06, DD-r²SCAN, HISS and r²SCAN"}, "the_hole's_capture_is": {"inverted": "HSE06, DD-r²SCAN, HISS and r²SCAN"}, "range_of_λ_among_the_hybrids_as_percent_of_its_mean": 6}, "atoms_in_HSE06": {"orbital_that_takes_the_carrier": "By Löwdin's projections at x = 0.5 and one k-point, which can make like atoms differ, it has 49% on Zr1 (mostly d), 11% on Hf2 (mostly d) and 7% on Zr2 (mostly d), and 10% on the half of the atoms that is furthest from the defect.", "bonds_and_near_distances_that_change_most_Å_from_0_to_-1": ["Zr1–O9 2.287 → 2.433", "O8–Hf3 2.274 → 2.128", "Zr2–O6 2.376 → 2.290", "Zr1–O10 2.046 → 2.125", "Zr1–O7 1.999 → 2.075", "Al1–F1 1.979 → 1.925"], "columns": "atom | place at x = 0, in Å from the defect's middle | move to x = 1, in Å | moments at x = 0 and 1, in μB | Bader charges likewise", "nearest_atoms": ["Al1 | -0.53 0.71 0.45 | 0.00 0.00 -0.01 | 0.00 0.01 | 2.60 2.60", "F1 | 0.53 -0.71 -0.45 | 0.00 0.13 -0.09 | 0.00 0.03 | -0.88 -0.90", "O1 | -0.82 -0.34 2.00 | 0.00 0.01 -0.01 | 0.00 0.01 | -1.47 -1.48", "O2 | -1.55 1.98 1.50 | 0.01 0.01 -0.01 | 0.00 0.00 | -1.46 -1.46", "O3 | 0.98 1.62 1.32 | 0.01 0.00 0.00 | 0.00 0.00 | -1.47 -1.47", "O4 | -1.98 -0.30 -0.42 | -0.02 0.01 0.01 | 0.00 0.00 | -1.44 -1.44", "O5 | -1.15 1.94 -0.97 | 0.00 0.01 -0.01 | 0.00 0.00 | -1.47 -1.48", "Hf1 | 0.07 -2.04 -2.39 | -0.01 0.00 -0.01 | 0.00 0.01 | 2.78 2.78", "Zr1 | 2.48 -1.99 0.28 | -0.11 0.02 0.05 | 0.00 0.48 | 2.74 2.40", "O6 | 1.37 -3.18 -1.05 | -0.05 -0.05 -0.02 | 0.00 0.02 | -1.40 -1.42", "O7 | 3.22 -0.34 -0.55 | 0.01 0.03 0.00 | 0.00 0.01 | -1.36 -1.38", "O8 | 1.13 -3.36 1.48 | 0.06 -0.16 0.09 | 0.00 0.05 | -1.39 -1.43", "Hf2 | 0.07 -2.00 2.75 | 0.03 -0.02 -0.04 | 0.00 0.13 | 2.78 2.70", "Zr2 | -0.24 -4.37 0.23 | 0.02 0.05 -0.01 | 0.00 0.07 | 2.74 2.71", "O9 | 4.02 -3.02 -1.06 | 0.00 -0.04 -0.03 | 0.00 0.01 | -1.39 -1.38", "O10 | 3.77 -3.02 1.48 | 0.03 0.00 0.01 | 0.00 0.01 | -1.38 -1.39", "Hf3 | 2.71 -4.38 2.75 | 0.02 -0.01 0.00 | 0.00 0.02 | 2.78 2.77"]}, "curves_in_HSE06": {"columns": "x | Q in u½Å | the cell's energy in eV above its own minimum, of Al_Zr–F_O(0) | of Al_Zr–F_O(-1). Brackets mark a point that the curve leaves out, as one charge's electrons are changing their state there or before it, and a dash one that wasn't obtained.", "points": ["-1.79 | -3.96 | 2.607 | (2.758)", "-1.32 | -2.92 | 1.404 | (1.588)", "-0.87 | -1.92 | 0.602 | (0.814)", "-0.42 | -0.93 | 0.140 | (0.377)", "0.00 | 0.00 | 0.000 | (0.250)", "0.25 | 0.55 | 0.050 | (0.270)", "0.50 | 1.10 | 0.199 | 0.153", "0.75 | 1.66 | 0.448 | 0.041", "1.00 | 2.21 | 0.796 | 0.000", "1.47 | 3.25 | 1.723 | 0.160", "1.90 | 4.20 | 2.885 | 0.613", "2.34 | 5.17 | 4.392 | 1.409", "2.80 | 6.19 | 6.287 | 2.608"]}, "host_crystal": {"primitive_cell_Å": ["0.0000 5.0511 0.0000", "-0.0077 0.0000 5.0781", "5.2654 0.0000 -0.0080"], "supercell_matrix": [[-2, 1, -1], [1, -2, -1], [-1, -2, 1]], "nearest_image_Å": 12.5, "means_over_directions_in_r²SCAN": {"optical_permittivity": 4.88, "static_permittivity": 23.6, "mean_longitudinal_optical_phonon_meV": 83}, "masses_of_one_band_and_valley_in_HSE06": {"electron": {"density_of_states": 1.8, "harmonic_mean": 1.8}, "hole": {"density_of_states": 2.5, "harmonic_mean": 1.7}}}, "notes_on_the_results": {"notes_with_values_in_HSE06_unless_they_name_another_method": ["In r²SCAN the level lies outside the gap, so one of the two charges would give up its carrier to a band.", "With no defect, this host traps electrons in HSE06, and this level is little deeper than that, if at all. "]}, "run_times": ["HSE06 relaxation and search for lower electronic states in our DFT code, 3 runs (144 atoms): 30 to 51 s each on one H100.", "HSE06 in our DFT code: both charges' relaxations, the points of both curves, and the searches for lower electronic states (144 atoms): 282 s on one H100.", "HSE06 relaxation of the perfect supercell, and band edges in the primitive cell, in our DFT code (144 atoms): 24 s on one H200.", "HSE06 electron–phonon couplings with the band edges in our DFT code (144 atoms): 115 s on one H100.", "DD-r²SCAN in our DFT code: both charges' relaxations, the points of both curves, and the searches for lower electronic states (144 atoms): 300 s on one H100.", "DD-r²SCAN relaxation of the perfect supercell, and band edges in the primitive cell, in our DFT code (144 atoms): 31 s on one H200.", "HISS in our DFT code: both charges' relaxations, the points of both curves, and the searches for lower electronic states (144 atoms): 304 s on one H100.", "HISS relaxation of the perfect supercell, and band edges in the primitive cell, in our DFT code (144 atoms): 34 s on one H200.", "r²SCAN in our DFT code: both charges' relaxations, the points of both curves, and the searches for lower electronic states (144 atoms): 1,308 s on 32 vCPUs (AMD EPYC 9755).", "r²SCAN relaxation of the perfect supercell, and band edges in the primitive cell, in our DFT code (144 atoms): 30 s on 32 vCPUs (AMD EPYC)."]}